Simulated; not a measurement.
{"formula": "Mg4Rh7As6", "space_group": "Im-3m", "property": "electric field gradients and quadrupole couplings", "method": {"name": "r²SCAN", "program": "dft", "known_error": "In our tests on 74 crystals, 83 quadrupole couplings of various elements lay typically 10% from the measured ones, and within 25% four times in five, though small ones can be far off."}, "notes": ["The gradients are for atoms at rest. Vzz is the tensor's principal value of largest size. A coupling is the size of eQVzz/h, for the isotope's tabulated quadrupole moment Q (Stone, IAEA, INDC(NDS)-0833, 2021). A site's number counts its element's sites in the structure's order."], "caution": "Some of these results are doubtful; see the notes after them.", "values": {"sites": {"Mg": {"Vzz_1e21_V_per_m2": 2.66, "asymmetry": 0.0, "isotope": "25Mg", "quadrupole_coupling_size_MHz": 12.8, "highest_NQR_line_MHz": 3.84}, "Rh1": {"Vzz_1e21_V_per_m2": 0.0}, "Rh2": {"Vzz_1e21_V_per_m2": 4.5, "asymmetry": 0.0}, "As": {"Vzz_1e21_V_per_m2": -1.73, "asymmetry": 0.0, "Vzz_axis": "along ⟨100⟩ (towards a neighbouring Rh)", "isotope": "75As", "quadrupole_coupling_size_MHz": 13.0, "highest_NQR_line_MHz": 6.49}}}, "structure": {"cell": {"a": 8.085}, "sites": [["Mg", "8c", 0.25, 0.25, 0.25], ["Rh", "2a", 0, 0, 0], ["Rh", "12d", 0.25, 0, 0.5], ["As", "12e", 0.3148, 0, 0]], "relaxed_in": "r²SCAN", "starting_structure": "a measured one from the Crystallography Open Database"}, "ground_state": {"method": "r²SCAN", "program": "dft", "energy_above_hull_meV_per_atom": 0, "magnetic_order": "none"}, "notes_on_the_results": {"notes": ["Among the atoms of As, Vzz lies along 3 different directions.", "By Löwdin's projections, As's p orbital along the axis of Vzz holds 1.22 electrons, and the two across it 1.29 each on average. These counts move charge from anions to cations, so they compare only between sites with like neighbours, and to about 0.03 electron. In our tests an imbalance of under 0.2 electron followed the gradient poorly.", "At Mg and Rh2, a coarser mesh of k-points may change the gradient by up to a quarter, or by 0.04 × 10²¹ V/m² where it is small."]}, "run_times": {"this_property": ["r²SCAN single point with electric field gradients (17 atoms, 9×9×9 k-mesh): 9 s on 16 vCPUs (AMD EPYC).", "r²SCAN single point with electric field gradients (17 atoms, 7×7×7 k-mesh): 16 s on 4 vCPUs (AMD EPYC).", "r²SCAN single point (17 atoms, 7×7×7 k-mesh): 23 s on 4 vCPUs (AMD EPYC).", "Together these used 5.0 vCPU-minutes."]}}